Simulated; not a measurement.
{"film": "amorphous In–Ga–Zn oxide (In:Ga:Zn = 1:3:6)", "defect": "an oxygen vacancy", "method": "Plane-wave PAW DFT in VASP 6.6.1, with the potentials In_d, Ga_d_GW, Zn, O and H, at 450 eV, in a periodic amorphous cell of about 72 metal atoms, made self-consistent at the one k-point (¼, ¼, ¼). Each run begins with a rough one in PBEsol, which in a charged cell gives a BRMIX warning, as it starts from neutral atoms. Every run is a single point at a structure that r²SCAN relaxed in our DFT code, in a cell that a learned potential had quenched. A defect's structure is a minimum from a search about one site. It needn't be the lowest there, nor its charge the stable one. The cell has one defect for about 100 O, and a uniform background cancels any charge. Its O are matched to the perfect film's by the least movement, which also names any vacant site, and a distance from the defect is from the nearest of that site and its H. r²SCAN and LAK are meta-GGAs, and HSE06 is a screened hybrid. A shift is a core electron's binding energy, as XPS sees it, less its element's mean in the perfect cell. An initial-state shift has no hole, and is that of the depth of r²SCAN's 1s level, for the metals too. A shift with the hole comes from the cost in total energy of taking an electron from one atom's O 1s, In 3d, Ga 2p or Zn 2p shell and out of the cell, while the valence electrons relax, without spin, and the atoms and the other core electrons are held. That cost less the 1s level's depth is set against its mean over eight O, or two atoms of that metal, drawn at random from the perfect cell, and the difference is added to the initial-state shift. A defect's cell is aligned with the perfect one on the levels of the half of the atoms that lie furthest from the defect. The atoms described are any hydroxyl's O, the nearest metal to any H on metal and, where electrons are trapped, the nearby metal or pair of metals whose spheres gain most s electrons in r²SCAN. Beside an H, those must also match the metals that hold the electrons in our DFT code. If that leaves no O or no metal, the most changed one is added, which is that within 4 Å whose 1s level the defect moves most, up or down. In, Ga and Zn count as bonded to O within 2.65, 2.35 and 2.5 Å, and to H within 2.45, 2.2 and 2.25, and H to O within 1.3.", "film's_making": "The film is modelled by 8 cubic, periodic and stoichiometric cells of 154 atoms, with no surface and no hydrogen of their own. A learned potential cooled each from a melt, at 10 K/ps from 1,900 to 700 K, at no pressure. r²SCAN relaxed the cells to zero pressure, though a cube keeps a shear stress of about 1 GPa, and aged them: it put a vacancy (neutral, and +2) or a proton at each O, or a hydride beside each metal atom, relaxed, undid that and relaxed again, and kept any form that was over 0.04 eV lower with no O–O or metal–metal bond. A wider search can still find lower ones. A sputtered or ALD film isn't made so, and its structure may differ.", "known_errors": "An initial-state shift can have the wrong sign beside a defect: in our first 450 or so defects, r²SCAN's hole added 0.4 to 1.0 eV at a hydroxyl, and took 0.3 to 1.0 eV from a metal with trapped electrons, 0.2 ± 0.1 from a hydride's metal and 0.1 ± 0.2 from an O beside a vacancy. Beside a charged defect that was alone, with no free carriers, the shifts would be roughly 0.2 eV higher for each positive charge and lower for each negative one, which can be 100% of them, and that isn't added. The few drawn atoms leave the zero of the shifts with a hole unsure by about 0.04 eV, or 8% of a shift of 0.5 eV. In five defects' cells, a cutoff of 600 eV or four k-points moved r²SCAN's shifts by at most 0.01 eV, or 2% of their mean size. Between gases, such shifts were within about 5% of those of PySCF with all electrons, though each metal had only two or three gases. No larger cell was tried, and no second code has repeated a film.", "lab_check": "Against hydroxyls' measured O 1s shifts in eight crystalline hydroxides and oxyhydroxides, r²SCAN's were 14% (0.16 eV) off on average, mostly too small, which passes our bar of 25%. LAK's and HSE06's were 12% off. In amorphous InGaZnO₄, ZnGa₂O₄ and ZnAl₂O₄, seven separations of O 1s from a metal's line, less the same in that metal's own oxide, were 92% (0.23 eV) off in r²SCAN, which misses that bar, though the sources themselves scatter by 0.1 to 0.3 eV. The shifts of metal–metal bonds in GaSe and InSe had the right sign and were 33% too small, but are too few for a test. No shift at a vacancy or a hydride was checked.", "series": "XPS shifts: oxygen vacancies in amorphous In–Ga–Zn oxide (In:Ga:Zn = 1:3:6)", "cell": {"name": "cell 3, site 120", "atoms_with_no_defect": "In7 Ga21 Zn42 O84", "side_Å": 12.53, "film's_density_g/cm³": 5.44}, "charge": "+2", "metals_about_the_vacant_site_in_the_perfect_film": "GaZn3", "atoms_within_4_Å_of_the_defect_or_described_below,_by_their_numbers_in_this_cell,_xyz_in_Å": "the vacant site: 0.00 0.00 0.00; Zn 52: -1.27 1.79 -0.42; Ga 8: 2.06 1.41 -0.04; O 118: 0.52 2.44 -0.12; Zn 60: -1.40 -0.87 -1.95; O 111: -2.43 0.43 -1.02; O 99: 1.16 -2.38 0.41; Zn 32: 0.02 -1.96 1.89; O 115: 2.24 0.61 -1.70; O 88: 0.56 -0.31 2.81; O 129: -1.87 -1.86 1.58; O 70: -0.37 0.09 -3.15; O 145: -1.50 -2.57 -1.28; O 124: 2.85 0.60 1.44; Zn 69: 0.77 -3.00 -1.30; O 91: -1.01 2.45 2.44; Ga 24: -0.46 1.09 3.46; Ga 14: 2.39 -0.41 2.98; In 5: 1.64 -0.45 -3.45; O 84: -3.34 0.61 1.84; Ga 12: -2.29 -3.12 0.32; O 81: -2.02 3.44 0.27; Ga 21: -3.98 0.38 0.17", "atoms": [{"line": "O 1s of atom 118", "is": "the most changed O within 4 Å", "neighbours_(and_how_many_O_each_metal_has)": "Ga at 1.86 Å (4 O), Zn at 1.92 Å (3 O), Zn at 2.13 Å (4 O), In at 2.29 Å (6 O)", "from_the_defect_Å": 2.5, "in_the_perfect_film": "Ga at 1.87 Å (4 O), Zn at 1.96 Å (4 O), In at 2.17 Å (6 O), Zn at 2.24 Å (5 O)", "moved_from_there_Å": 0.31, "initial-state_shift_in_r²SCAN_eV": 0.96, "of_which_the_change_from_the_perfect_film_eV": 0.87, "shift_with_the_hole_eV": {"r²SCAN": 0.86, "LAK": 0.87, "HSE06": 0.9}}, {"line": "Zn 2p of atom 60", "is": "the most changed metal within 4 Å", "neighbours": "O at 1.83, 1.85 and 1.91 Å; nearest metal Zn at 3.07 Å", "from_the_defect_Å": 2.56, "in_the_perfect_film": "O at 1.90, 1.90, 1.92 and 2.07 Å; nearest metal Zn at 2.83 Å", "moved_from_there_Å": 0.49, "initial-state_shift_in_r²SCAN_eV": 0.82, "of_which_the_change_from_the_perfect_film_eV": 1.04, "shift_with_the_hole_eV": {"r²SCAN": 0.63, "LAK": 0.57, "HSE06": 0.7}}], "other_atoms_within_4_Å": {"columns": "the atom (and its neighbours), its distance from the defect in Å, its initial-state shift in r²SCAN, and the change in that from the perfect film, in eV", "rows": ["Zn 52 (3 O, was 5 O) 2.23 1.20 0.81", "Ga 8 (4 O) 2.50 0.80 0.49", "O 111 (GaZn3) 2.67 0.57 0.74", "O 99 (Zn3) 2.68 -0.30 0.02", "Zn 32 (4 O) 2.72 0.02 0.28", "O 115 (InGaZn) 2.88 0.32 0.10", "O 88 (Ga2Zn) 2.88 0.40 0.11", "O 129 (Ga2Zn) 3.07 0.07 0.06", "O 70 (In2Zn) 3.17 0.22 0.43", "O 145 (GaZn3) 3.23 0.38 0.25", "O 124 (Ga3) 3.25 0.92 0.16", "Zn 69 (4 O) 3.36 0.05 0.14", "O 91 (InGaZn, was InGaZn2) 3.60 -0.32 -0.27", "Ga 24 (4 O) 3.65 0.05 -0.11", "Ga 14 (4 O) 3.85 0.59 0.00", "In 5 (5 O) 3.85 0.38 0.17", "O 84 (Ga2Zn) 3.86 -0.34 -0.07", "Ga 12 (4 O) 3.89 -0.01 0.03", "O 81 (In2Zn2) 4.00 0.06 0.14", "Ga 21 (4 O) 4.00 -0.16 0.10"]}, "initial-state_shifts_in_r²SCAN_of_the_cell's_83_O": {"mean_change_from_the_perfect_film_of_the_12_within_4_Å_eV": 0.21, "greatest_eV": {"here": 1.02, "at_the_same_sites_in_the_perfect_film": 1.12}, "number_over_+0.8_eV": {"here": 3, "at_the_same_sites_in_the_perfect_film": 1}}, "rough_addition_to_the_shifts_beside_the_defect_if_it_were_alone,_with_no_background_or_free_carriers,_as_a_point_charge_in_the_film's_calculated_static_permittivity_eV": 0.46, "mean_seconds_for_one_hole_on_16_vCPUs,_with_the_last_two_starting_from_r²SCAN's_orbitals": {"the start in PBEsol": 152, "r²SCAN": 229, "LAK": 288, "HSE06": 1607}, "run_times": ["r²SCAN ground state, with core levels and field gradients, in VASP, 2 runs (153 to 154 atoms): 355 to 485 s each on 16 vCPUs (AMD EPYC).", "single points with a core hole in r²SCAN, then LAK, then HSE06, in VASP, 2 runs (153 atoms): 1,802 to 2,753 s each on 16 vCPUs (Intel Xeon).", "LAK ground state, with core levels and field gradients, in VASP (153 atoms): 718 s on 16 vCPUs (Intel Xeon).", "HSE06 ground state, with core levels and field gradients, in VASP (153 atoms): 2,300 s on 16 vCPUs (Intel Xeon)."]}